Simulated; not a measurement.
{"formula": "FrNp2O6", "space_group": "P-1", "property": "magnetic ordering temperature, exchange couplings and magnons", "method": {"name": "r²SCAN+U (U = 1 eV on Np) fit to collinear orders' energies, with a classical Monte Carlo", "program": "The DFT code and UppASD 6.0.2", "known_error": "Our tests had too few crystals with such spins to give its error."}, "notes": ["The couplings are from the energies of collinear orders, with the relaxed crystal held. 12 runs were made, in cells of up to 36 atoms. The k-meshes have 18 to 27 points.", "The Curie–Weiss temperature is much rougher than an ordering temperature, and can have the wrong sign where couplings compete.", "With a U the couplings and magnons may still be too strong. Classical spins order too low, which can hide that in the temperature.", "An element's sites are numbered as they come in the structure.", "The remaining notes are on the crystal's structure and ground state.", "Nearly all the compounds of Fr from which the hull is built are copies of like elements' compounds, so a missing competing phase is likelier than usual.", "The ground state's moments on neptunium are the spins alone, without the orbital moments that spin–orbit coupling brings. The real moments on neptunium, and their order, may be quite different, or they may vanish.", "With spin–orbit coupling a gap in r²SCAN+U is usually too narrow, so it needn't be nearer the real one than the gap without.", "r²SCAN+U can choose the wrong magnetic order, or give one to a crystal that really has none.", "With a U, an order of the f orbitals can distort a crystal far more than it really does."], "structure": {"cell": {"a": 7.903, "b": 7.912, "c": 7.921, "alpha": 89.86, "beta": 60.18, "gamma": 60.43}, "sites": [["Fr", "2i", 0.2454, 0.3893, 0.6239], ["Np", "1a", 0, 0, 0], ["Np", "1b", 0, 0, 0.5], ["Np", "1d", 0.5, 0, 0], ["Np", "1e", 0.5, 0.5, 0], ["O", "2i", 0.1348, 0.928, 0.6605], ["O", "2i", 0.2159, 0.709, 0.327], ["O", "2i", 0.2175, 0.0756, 0.9364], ["O", "2i", 0.2736, 0.0688, 0.289], ["O", "2i", 0.2914, 0.6678, 0.9137], ["O", "2i", 0.3674, 0.3318, 0.0572]], "relaxed_in": "r²SCAN+U (U = 1 eV on Np)", "starting_structure": "a guess, made by putting other elements into another crystal's structure, with its cell estimated from like compounds, by learned potentials and a fit to DFT's volumes"}, "values": {"curie_temperature_K": null}, "ground_state": {"method": "r²SCAN+U", "program": "dft", "energy_above_hull_meV_per_atom": 0, "magnetic_order": "ferrimagnetic"}, "notes_on_the_results": {"notes": ["Because of the f moments of Np, none of the figures below is given as a value.", "They are fitted to E = −Σ J e·e over pairs of unit vectors, so a positive J favours parallel spins. There are 7 couplings, out to 6.8 Å, which take in those of longer bonds. Of the couplings, 1 is too small to tell from none, and taken as none. The fit has no separate term for 2 bonds within that reach, the shortest at 6.84 Å, so their couplings are either missing or taken in by others. The fit misses the energies by 0.02 meV per spin, where those energies span 10 meV per spin. The spins are Np4 1.0, Np1 2.0, Np2 1.0 and Np3 2.0 μB, by the orders' net moments. Spin–orbit coupling is left out, and the functional describes the f moments of Np badly, so what follows may be far from the truth.", "The chief couplings in meV, each with the first atom's number of such neighbours and how their spins lie: Np1–Np3 +3.48 (2 at 3.95 Å, parallel); Np4–Np3 −0.22 (2 at 3.96 Å, parallel); Np1–Np2 +0.31 (2 at 3.96 Å, opposed); Np2–Np3 −1.97 (2 at 3.97 Å, opposed); Np4–Np1 +2.48 (2 at 3.98 Å, parallel); Np4–Np2 −2.35 (2 at 4.00 Å, opposed).", "All of one atom's couplings add up to: Np4 +9.24, Np1 +11.3, Np2 +8.01, Np3 +10.5 meV. In such a sum each counts as positive where it favours this order. In the model, parallel spins lie 4.0 meV per spin above this order, with the structure held.", "In the model this order is stable against every small turn, so no spiral, canting or other order lies lower.", "In a classical Monte Carlo (UppASD) it orders at 23 K, against 38 K in mean field. The Curie–Weiss temperature is +20 K for these classical spins. In a ferrimagnet the Curie–Weiss temperature describes only the susceptibility far above the transition, and says little about the transition itself.", "Magnons, by UppASD's linear spin-wave theory without anisotropy: their band is 24 meV wide, and the stiffness D of ħω = Dq² is 47 meV Å², the geometric mean of three principal values that run from 30 to 84. That is an exchange stiffness A of 0.21 pJ/m.", "With the same couplings, quantum spins that all had one S would have mean-field and Curie–Weiss temperatures (S + 1)/S times as large as these classical ones. But the model's moments differ in size, and if the real spins do too, no such factor holds.", "The remaining notes are on the crystal's structure and ground state.", "The crystal's relaxation began in space group Fd-3m with 18 atoms in the primitive cell, and didn't keep that symmetry."]}, "run_times": {"this_property": ["r²SCAN+U single point, 12 runs (spin-polarised): from 19 s (18 atoms, 3×3×3 k-mesh) to 12 min (36 atoms, 18 k-points) on 16 vCPUs, summing to 28 min.", "UppASD, classical Heisenberg Monte Carlo temperature scan with the model's ground state and spin waves (4 spins and 12 couplings per cell, supercells of some thousands of spins): 18 s on 16 vCPUs (AMD EPYC).", "Together these used 7.4 vCPU-hours."]}}